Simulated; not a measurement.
{"formula": "BaMg2Ge2", "space_group": "I4/mmm", "property": "phonon spectrum", "method": {"name": "harmonic phonons by finite displacements in r²SCAN", "program": "The DFT code for the forces and phonopy 4.13 for the interpolation, with our own scripts for the force constants and sums", "known_error": "In our tests on crystals that r²SCAN makes metals without moments, the entropy at 298 K was typically 2% from the measured one and at worst 13% too low (13 crystals), the highest optical frequency at Γ, without any longitudinal shift, typically 4% and at worst 14% (14), and the zone's boundary wasn't tested."}, "notes": ["The force constants are from frozen waves at 10 distinct wavevectors, on a superlattice that is at least 13 Å across.", "The electrons are smeared by 0.15 eV, which weakens any anomaly that comes from the Fermi surface.", "The sums over the modes are given whether or not the crystal survives to each temperature, and leave out anharmonicity, thermal expansion and the electrons' part.", "The k-points can move a metal's low modes far: in our tests a denser mesh raised one by half in one metal, and made a large imaginary one real in another.", "An instability that the Fermi surface causes between the calculated wavevectors could be missed, as could a weak one to a uniform strain.", "The Debye temperature is that of a Debye spectrum with the same mean frequency, and can lie far from the usual one, which rests on the sound waves.", "The dispersion's lines are in the reciprocal axes of the conventional cell, and run from Γ up to the wave that doubles the primitive cell. A point with * is interpolated, which is least sure for the lowest branches, and can make a real mode imaginary.", "Wavevectors q are in the reciprocal axes of the conventional cell."], "values": {"has_imaginary_modes": false, "highest_frequency_cm-1": 273, "optical_frequencies_at_gamma_cm-1": [82, 82, 92, 94, 94, 194, 209, 218, 218, 260, 260, 271], "frequencies_at_zone_boundary_cm-1": {"q = (0, 0, 1)": [67, 67, 78, 78, 87, 92, 92, 133, 136, 212, 218, 218, 258, 258, 269], "q = (1/2, 0, 1/2)": [68, 75, 83, 84, 89, 94, 139, 140, 171, 214, 219, 238, 240, 242, 244], "q = (1/2, 1/2, 0)": [76, 76, 86, 109, 121, 133, 136, 139, 171, 190, 190, 215, 220, 262, 267]}, "dispersion_cm-1": {"(ζ, 0, 0)": {"ζ = 0": [0, 0, 0, 82, 82, 92, 94, 94, 194, 209, 218, 218, 260, 260, 271], "ζ = 1/4*": [44, 54, 74, 87, 89, 96, 106, 116, 186, 206, 224, 226, 244, 255, 261], "ζ = 1/2": [71, 75, 77, 80, 91, 104, 132, 139, 170, 211, 218, 238, 240, 241, 242], "ζ = 3/4*": [70, 71, 74, 79, 97, 115, 116, 131, 147, 208, 225, 226, 238, 253, 261], "ζ = 1": [67, 67, 78, 78, 87, 92, 92, 133, 136, 212, 218, 218, 258, 258, 269]}, "(ζ, ζ, 0)": {"ζ = 0": [0, 0, 0, 82, 82, 92, 94, 94, 194, 209, 218, 218, 260, 260, 271], "ζ = 1/8*": [38, 39, 54, 90, 96, 97, 97, 99, 190, 207, 218, 226, 252, 254, 268], "ζ = 1/4": [65, 68, 85, 90, 106, 114, 118, 120, 182, 201, 218, 231, 233, 243, 267], "ζ = 3/8*": [75, 76, 87, 102, 116, 131, 132, 133, 175, 193, 204, 218, 219, 260, 265], "ζ = 1/2": [76, 76, 86, 109, 121, 133, 136, 139, 171, 190, 190, 215, 220, 262, 267]}, "(0, 0, ζ)": {"ζ = 0": [0, 0, 0, 82, 82, 92, 94, 94, 194, 209, 218, 218, 260, 260, 271], "ζ = 1/4*": [23, 23, 30, 84, 84, 93, 93, 98, 189, 209, 218, 218, 260, 260, 269], "ζ = 1/2": [43, 43, 57, 86, 86, 92, 92, 110, 174, 210, 218, 218, 259, 259, 267], "ζ = 3/4*": [59, 59, 78, 83, 83, 92, 92, 121, 154, 212, 218, 218, 258, 258, 268], "ζ = 1": [67, 67, 78, 78, 87, 92, 92, 133, 136, 212, 218, 218, 258, 258, 269]}}, "density_of_states": {"bin_width_cm-1": 20, "percent_of_modes": [0, 1, 2, 13, 15, 12, 11, 1, 5, 3, 11, 12, 9, 5]}, "mean_frequency_cm-1": 156, "mean_frequency_by_element_cm-1": {"Ba": 81, "Mg": 218, "Ge": 131}, "debye_temperature_of_the_mean_frequency_K": 299, "widest_gap_cm-1": 0, "zero_point_energy_meV_per_atom": 28.9, "vibrational_free_energy_meV_per_atom": {"50 K": 28, "100 K": 24, "200 K": 3, "298 K": -28, "600 K": -169, "1000 K": -415}, "vibrational_entropy_J_per_K_mol_atoms": {"50 K": 4.1, "100 K": 12.7, "200 K": 26.4, "298 K": 35.5, "600 K": 52.5, "1000 K": 65.1}, "isochoric_heat_capacity_J_per_K_mol_atoms": {"50 K": 8.2, "100 K": 16.6, "200 K": 22.2, "298 K": 23.6, "600 K": 24.6, "1000 K": 24.8}, "isochoric_specific_heat_at_298_K_J_per_g_K": 0.356, "mean_on_site_force_constant_N_per_m": {"Ba": 59, "Mg": 71, "Ge": 82}, "rms_displacement_along_one_axis_at_298_K_Å": {"Ba": 0.1, "Mg": 0.1, "Ge": 0.094}, "rms_displacement_along_one_axis_at_0_K_Å": {"Ba": 0.04, "Mg": 0.059, "Ge": 0.045}, "rms_displacement_by_axis_at_298_K_Å": {"Ba": {"c": 0.101, "perpendicular to c": 0.1}, "Mg": {"c": 0.101, "perpendicular to c": 0.1}, "Ge": {"c": 0.09, "perpendicular to c": 0.096}}}, "structure": {"cell": {"a": 4.666, "c": 11.353}, "sites": [["Ba", "2a", 0, 0, 0], ["Mg", "4d", 0, 0.5, 0.25], ["Ge", "4e", 0, 0, 0.3839]], "relaxed_in": "r²SCAN", "starting_structure": "a measured one from the Crystallography Open Database"}, "ground_state": {"method": "r²SCAN", "program": "dft", "energy_above_hull_meV_per_atom": 0, "magnetic_order": "none"}, "notes_on_the_results": {"notes": ["The zone's boundary is listed only where a wave doubles the cell. The softest mode there has 84% of its kinetic energy on Ba and 16% on Ge, and moves the atoms mostly perpendicular to c. Ba moves furthest.", "The spectrum has no gap wider than 6 cm⁻¹."]}, "run_times": {"this_property": ["r²SCAN single point (5 atoms, 1,024 k-points): 12 s on 4 vCPUs (AMD EPYC).", "r²SCAN single point, 35 runs: from 13 s (5 atoms, 1,024 k-points) to 85 s (20 atoms, 256 k-points) on 16 vCPUs, summing to 28 min.", "phonopy, phonon spectrum and thermal properties from given force constants (5 atoms): 1 s on 4 vCPUs (AMD EPYC).", "phonopy, phonon density of states from given force constants (5 atoms): 1 s on 4 vCPUs (AMD EPYC).", "phonopy, phonon dispersion from given force constants (5 atoms): 1 s on 4 vCPUs (AMD EPYC).", "Together these used 7.4 vCPU-hours."]}}